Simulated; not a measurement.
{"formula": "MgRhPt3", "space_group": "Cmcm", "property": "optical response and colour of a metal", "method": {"name": "r²SCAN", "program": "dft", "known_error": "In our tests on 21 metals, its reflectance near 633 nm missed the measured one by 4 percentage points in the median, but by 19 to 28 in copper, TiN and AuAl₂, and in an earlier test by 38 in VN."}, "notes": ["The spectrum is that of independent particles, without local fields or spin–orbit coupling. The free electrons' damping isn't calculated, but taken as 0.1 eV. The transitions between bands are smeared by 0.1 eV, and their lifetimes, which would smooth peaks and dips, are left out.", "A reflectance is a flat surface's at normal incidence, and the colour is that of its mirror reflection in daylight. They and ε are means over polarisations. The film is free-standing and has that mean ε, and the sunlight is AM1.5G. The sphere is far smaller than the wavelength, and a value for a range is a mean over photon energy.", "The lowest plasmon is taken as the first energy at which ε₁ rises through zero with an ε₂ under 2, or under 5 if that zero is sharp."], "values": {"unscreened_plasma_energy_of_free_electrons_eV": 4.21, "least_unscreened_plasma_energy_over_polarisations_eV": 2.84, "polarisation_of_plasmon_and_onset": "along c", "lowest_plasmon_eV": null, "interband_onset_eV": null, "reflectance_percent": {"450 nm": 66, "550 nm": 67, "633 nm": 68, "650 nm": 68}, "permittivity_at_633_nm": {"ε1": -12, "ε2": 30}, "interband_ε2": {"0.5 eV": 125, "0.75 eV": 74, "1 eV": 53, "1.25 eV": 51, "1.5 eV": 40, "2 eV": 29, "3 eV": 15, "5 eV": 4.6}, "plasmonic_quality_−ε1/ε2_at_633_nm": 0.41, "colour_CIELAB": {"L*": 85, "a*": 1, "b*": 1, "C*": 2}, "sunlight_absorbed_by_an_opaque_piece_percent": 30, "daylight_through_a_10_nm_film_percent": 15, "width_of_hyperbolic_range_eV": 0.0, "absorption_of_a_small_sphere_in_water_um2_per_um3": {"400 to 700 nm": 11, "700 to 1350 nm": 3.1}, "mean_interband_ε2_from_800_to_2500_nm": 63}, "structure": {"cell": {"a": 3.875, "b": 19.741, "c": 3.906}, "sites": [["Mg", "4c", 0, 0.1488, 0.25], ["Rh", "4c", 0, 0.349, 0.25], ["Pt", "4c", 0, 0.5504, 0.25], ["Pt", "4c", 0, 0.7513, 0.25], ["Pt", "4c", 0, 0.9459, 0.25]], "relaxed_in": "r²SCAN", "starting_structure": "a calculated one from the Alexandria database"}, "ground_state": {"method": "r²SCAN", "program": "dft", "energy_above_hull_meV_per_atom": 87, "magnetic_order": "none"}, "notes_on_the_results": {"notes": ["The free electrons' plasma energy is 4.21 eV (4.6 along a, 2.8 along b and 4.8 along c). The plasmon is given for light polarised along c, where the crystal conducts best. That polarisation's ε₁ first rises through zero at 7.90 eV, but with an ε₂ of 3.1 that is too damped to count as a plasmon. With such a loss a zero counts only if its width is under a fifth of its energy, and this one's width is 6.13 eV. That polarisation has no plasmon up to 24 eV.", "For light polarised along c, the ε₂ of the transitions between bands is already over 1 at 0.3 eV, the lowest energy that is looked at, so no onset is given.", "At 633 nm, depending on the polarisation, it reflects 67% along a, 67% along b and 71% along c, a contrast of 4 points.", "The absorption of a small sphere of it in water has no strong, clear peak between 0.5 and 5 eV, but rises to 114 μm² per μm³ by 5 eV. The sphere's plasmon needs ε₁ near −3.5 and a small ε₂.", "From 6.37 eV to 7.12 eV, ε₁ is negative for one polarisation and positive for another, and that is the widest of several such stretches. But to count as hyperbolic it has to be larger in size than ε₂ in both, and no such range is 0.05 eV wide. Within that stretch it comes nearest at 6.72 eV, where ε is −0.51 + 4.2i along a, 0.29 + 3.9i along b and −0.68 + 3.8i along c."]}, "run_times": {"this_property": ["r²SCAN single point with independent-particle optics (10 atoms, 432 k-points, 170 bands, k·p interpolation between the k-points): 7.7 min on 4 vCPUs (Intel Xeon)."]}}